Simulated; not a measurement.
{"formula": "BaWO4", "space_group": "P2_1/c", "property": "dielectric response", "method": {"name": "r²SCAN perturbation theory, at 0 K", "program": "dft", "known_error": "In our tests against measurements, in r²SCAN, electronic permittivities under 5, in transition metals' compounds, were typically 10% off (4 crystals), and static ones under 20 were 4% off (85, mostly measured at room temperature)."}, "notes": ["The indices and the reflectance, at normal incidence, hold well below the gap and above the vibrations, and the polarisability is by Clausius and Mossotti's relation. A single permittivity is a mean over directions, and the single index and the reflectance follow from the mean electronic permittivity. The principal indices are listed lowest first, and the birefringence is their spread.", "Tensors have x along a and y in the plane of a and b, and a Born tensor is that of the atom at its site's listed position, with a row for each direction of the field. An element's sites are numbered in the structure's order.", "The listed frequencies are harmonic, at Γ and transverse, with each degenerate set given once. Stability away from Γ wasn't calculated.", "The values leave out spin–orbit coupling.", "The remaining notes are on the crystal's structure and ground state.", "A real form can lie above another if it is made at high pressure or temperature. DFT can also misrank two forms, as r²SCAN puts rutile above anatase, and hcp Co above bcc.", "In a wide-gap oxide of Ti, V, Nb, Ta, Mo or W, the gap in r²SCAN is typically 0 to 15% below the measured edge of absorption, by our tests."], "values": {"static_permittivity": 16.4, "electronic_permittivity": 3.98, "ionic_permittivity": 12.4, "refractive_index": 1.99, "principal_refractive_indices": [1.944, 2.004, 2.034], "birefringence": 0.09, "reflectance_below_the_gap": 0.11, "electronic_polarisability_Å3_per_formula_unit": 10.6, "static_permittivity_tensor": [[15.7, 0, -1.8], [0, 18.4, 0], [-1.8, 0, 15.0]], "electronic_permittivity_tensor": [[4.0, 0, -0.06], [0, 4.14, 0], [-0.06, 0, 3.79]], "born_charges_e": [{"site": "Ba1", "mean": 2.91, "tensor": [[2.78, 0.14, 0.07], [0.25, 2.92, 0.21], [-0.3, 0.09, 3.03]]}, {"site": "Ba2", "mean": 3.01, "tensor": [[3.02, -0.14, 0.19], [-0.06, 3.12, 0.02], [0.3, 0.18, 2.88]]}, {"site": "W1", "mean": 5.88, "tensor": [[5.7, 0.03, -0.38], [-0.5, 7.01, -0.46], [-0.05, -0.57, 4.93]]}, {"site": "W2", "mean": 5.7, "tensor": [[6.47, -0.5, -0.29], [0.01, 5.52, 0.37], [-0.31, 0, 5.1]]}, {"site": "O1", "mean": -2.48, "tensor": [[-2.21, -0.65, -0.02], [-0.78, -3.11, 0.63], [0.1, 0.48, -2.13]]}, {"site": "O2", "mean": -2.06, "tensor": [[-1.38, 0.2, -0.13], [0.4, -1.54, 0.81], [-0.32, 0.84, -3.27]]}, {"site": "O3", "mean": -2.21, "tensor": [[-1.78, 1.22, -0.68], [1.09, -3.34, 1.0], [-0.61, 0.83, -1.52]]}, {"site": "O4", "mean": -2.04, "tensor": [[-2.85, 1.1, 0.61], [1.08, -2.08, -0.32], [0.53, -0.34, -1.2]]}, {"site": "O5", "mean": -2.43, "tensor": [[-3.4, 1.74, -0.44], [1.88, -2.58, 0.27], [-0.28, 0.18, -1.3]]}, {"site": "O6", "mean": -2.11, "tensor": [[-1.88, 0.63, 0.7], [0.62, -2.04, -0.59], [0.88, -0.79, -2.41]]}, {"site": "O7", "mean": -1.81, "tensor": [[-1.63, 0.61, -0.72], [0.64, -1.82, 0.95], [-0.74, 0.85, -1.96]]}, {"site": "O8", "mean": -2.36, "tensor": [[-2.86, 0.8, 1.09], [0.56, -2.07, 0.06], [0.81, 0.15, -2.14]]}], "infrared_active_frequencies_cm-1": [32, 39, 56, 64, 65, 70, 77, 80, 81, 93, 96, 98, 108, 109, 113, 114, 118, 133, 143, 144, 146, 178, 181, 196, 197, 205, 207, 235, 237, 263, 268, 288, 288, 308, 309, 311, 314, 338, 340, 362, 365, 379, 380, 394, 398, 413, 414, 417, 419, 434, 436, 443, 471, 585, 586, 593, 600, 724, 725, 736, 751, 779, 791, 796, 830, 878, 883, 905, 921], "permittivity_that_each_adds": [0.03, 0.7, 0.24, 0.58, 0.18, 0.89, 0.13, 0.41, 0.04, 0.45, 0.21, 0.99, 0.21, 1.15, 0.03, 0.39, 0.66, 0.09, 0.02, 0.13, 0.28, 0.06, 0.09, 0.12, 0.01, 0.07, 0.11, 0.03, 0.04, 0.06, 0.23, 0.01, 0.01, 0.27, 0.14, 0.54, 0.23, 0.05, 0.16, 0.22, 0.01, 0.08, 0.08, 0.1, 0.09, 0.0, 0.11, 0.06, 0.02, 0.02, 0.07, 0.15, 0.04, 0.2, 0.18, 0.23, 0.07, 0.07, 0.11, 0.23, 0.04, 0.03, 0.0, 0.06, 0.04, 0.02, 0.0, 0.02, 0.0], "other_optical_frequencies_cm-1": [48, 48, 49, 63, 74, 77, 81, 84, 85, 87, 87, 101, 102, 110, 111, 123, 126, 127, 133, 135, 144, 145, 175, 176, 179, 183, 198, 204, 221, 223, 244, 248, 256, 258, 269, 275, 280, 284, 326, 327, 338, 338, 345, 357, 383, 386, 402, 407, 411, 422, 434, 440, 483, 487, 533, 535, 622, 623, 635, 636, 716, 718, 739, 740, 756, 789, 790, 830, 888, 893, 922, 924], "highest_polar_longitudinal_frequency_cm-1": 923}, "measured": ["Measured on BaWO4 (scheelite, I41/a): highest zone-centre phonon 926 cm⁻¹ (single crystal, 300 K, Raman scattering).", "Measured on BaWO4 (I41/a): refractive index 1.84.", "Measured on BaWO4 (tetragonal, I41/a): refractive index 1.84 (at 1064 nm).", "Measured on BaWO4 (I41/a): static permittivity 8.4 (powder, microwave permittivity measurement).", "Measured on BaWO4 (scheelite, I41/a): static permittivity 8.1 (ceramic, at microwave frequency)."], "structure": {"cell": {"a": 7.513, "b": 7.168, "c": 14.758, "beta": 116.23}, "sites": [["Ba", "4e", -0.0002, 0.1539, 0.1574], ["Ba", "4e", 0.4969, 0.5633, 0.8536], ["W", "4e", 0.0112, 0.1563, 0.4186], ["W", "4e", 0.4269, 0.5546, 0.5838], ["O", "4e", 0.1237, 0.0736, 0.5746], ["O", "4e", 0.1437, 0.7515, 0.7056], ["O", "4e", 0.1606, 0.1358, 0.974], ["O", "4e", 0.1779, 0.0232, 0.3875], ["O", "4e", 0.2235, 0.7264, 0.5465], ["O", "4e", 0.3797, 0.0856, 0.1718], ["O", "4e", 0.374, 0.1885, 0.83], ["O", "4e", 0.4223, 0.635, 0.4464]], "relaxed_in": "r²SCAN", "starting_structure": "a calculated one from the Materials Project"}, "ground_state": {"method": "r²SCAN", "program": "dft", "energy_above_hull_meV_per_atom": 35, "magnetic_order": "none"}, "notes_on_the_results": {"notes": ["Of the 12.4 that the ions add to the mean permittivity, 1.15 comes from the vibration at 109 cm⁻¹ (kinetic energy 65% Ba, 22% W and 13% O) and 0.99 from that at 98 cm⁻¹ (44% W, 33% Ba and 23% O). The lowest vibration that adds 0.1 or more is at 39 cm⁻¹ (45% W, 39% Ba and 16% O), and adds 0.70. The polar vibrations' mean frequency, weighted by what each adds and taken over inverse squares, is 93 cm⁻¹.", "The lowest optical vibration's kinetic energy is 50% W, 34% Ba and 16% O, and the highest one's 96% O.", "The structure's symmetry forbids piezoelectricity.", "The remaining notes are on the crystal's structure and ground state.", "The crystal lies 35 meV per atom above another structure of this formula, one from the Materials Project in space group I4_1/a."]}, "run_times": {"this_property": ["r²SCAN DFPT Γ-point phonons, permittivity and Born charges with their ground state (48 atoms, 18 k-points, further k-points of its own for the field's response): 4.6 min on 16 vCPUs (AMD EPYC)."]}}